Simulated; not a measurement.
{"formula": "Pd7Se2", "space_group": "P2_1/c", "property": "orbital make-up of the electronic states", "method": {"name": "r²SCAN, with Löwdin's projections of the states", "program": "our DFT code", "known_error": "In our tests on 61 crystals, our DFT code and VASP agreed within 0.05 eV on a centre and 1 point on a share nine times in ten, but another choice of orbitals often changes a share by 10 to 60% of itself, and typically moves a centre by 0.1 eV, or by 0.3 for an early metal's d and 0.7 for a metal's p."}, "notes": ["Our DFT code projects the states on free atoms' orbitals, made orthogonal by Löwdin's method, and our own script averages over energy, so counts and shares are approximate.", "A shell's centre is the mean energy of the middle 80% of its filled states, over all its element's atoms, and its marks are the means around their 10% and 90% points. Its count includes its share of the bonds, so a formally empty shell has one too.", "Energies are from the Fermi level, and states are counted down to −12 eV, or −17 for Se 4p. A shell may have gaps between its marks, so its centre is a mean and needn't be a level. Weight in a distant band can pull a mark far out, and the centre too.", "Densities of states are of both spins, and are converged to about 5%, except beside narrow peaks and in dips. Those at the Fermi level are averaged over about 0.1 eV, so beside a steep edge they take in its tail.", "The rest of the states lies in shells that aren't named, such as most elements' outer s, or in no orbital, as between the atoms. Most metals' empty p shells aren't projected on, so their neighbours' counts and shares take in part of that weight.", "These states are calculated without spin–orbit coupling, which would split Se 4p."], "structure": {"cell": {"a": 5.594, "b": 5.373, "c": 9.486, "beta": 93.62}, "sites": [["Pd", "2a", 0, 0, 0], ["Pd", "4e", 0.0707, 0.1548, 0.2925], ["Pd", "4e", 0.2955, 0.0816, 0.5738], ["Pd", "4e", 0.4697, 0.5985, 0.6498], ["Se", "4e", 0.2733, 0.728, 0.8787]], "relaxed_in": "r²SCAN", "starting_structure": "a measured one from the Crystallography Open Database"}, "values": {"filled_shells": {"Pd 4d": {"electrons_per_atom": 9.3, "centre_eV": -2.62, "lower_mark_eV": -4.7, "upper_mark_eV": -0.9}, "Se 4p": {"electrons_per_atom": 4.1, "centre_eV": -5.79, "lower_mark_eV": -7.1, "upper_mark_eV": -1.3}}, "states_at_the_fermi_level_per_eV_per_atom": 0.48, "mean_states_per_eV_per_atom_in_ranges_from_the_fermi_level": {"−1.5 to 0 eV": 1.22, "−0.3 to 0 eV": 0.53, "0 to 0.3 eV": 0.52, "0 to 1.5 eV": 0.34}, "shares_at_the_fermi_level_percent": {"Pd 4d": 66, "Se 4p": 22, "the rest": 12}, "states_at_the_fermi_level_per_eV_per_atom_of_its_element": {"Pd 4d": 0.41, "Se 4p": 0.48}}, "ground_state": {"method": "r²SCAN", "program": "our DFT code", "energy_above_hull_meV_per_atom": 17, "magnetic_order": "none"}, "notes_on_the_results": {"notes": ["Within 1.5 eV of the Fermi level the density of states, per eV and atom and averaged over about 0.1 eV, is highest (1.98) at the lower end of that range. Within 1.5 eV of the Fermi level it is lowest (0.11) at +1.15 eV."]}, "run_times": {"this_property": ["Our DFT code, r²SCAN single point with density of states (18 atoms, 196 k-points, 1,008-point k-mesh for the density of states): 50 s on 16 vCPUs (AMD EPYC)."]}}